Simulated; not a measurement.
{"formula": "Ca5SnCl12", "space_group": "C2/m", "property": "Mössbauer parameters", "of": {"nucleus": "119Sn"}, "method": {"name": "r²SCAN+rVV10", "program": "dft", "known_error": "In our tests its isomer shifts missed 27 measured ones by 0.12 mm/s on average, and its splittings were typically a quarter off, and too large for tin(II)."}, "notes": ["The parameters are for atoms at rest. Velocities are for the γ ray of 23.87 keV. The splitting has the sign of eQVzz, for the excited level's tabulated quadrupole moment Q of −132 mb (Stone, IAEA, INDC(NDS)-0833, 2021).", "The isomer shift is against CaSnO₃ or SnO₂, from the density at the nucleus by a straight line that is fitted to the measured shifts of 27 sites. How well it ranks similar crystals hasn't been tested.", "Spin–orbit coupling is left out, which can move the gradients at and beside Sn. In our tests it moved some heavy elements' by next to nothing, and Bi's in Bi₂Se₃ by over half.", "The remaining notes are on the crystal's structure and ground state.", "The gap of a halide in r²SCAN+rVV10 is typically 25 to 35% too narrow, by our tests."], "values": {"sites": {"Sn": {"isomer_shift_mm_per_s": 4.39, "quadrupole_splitting_mm_per_s": -0.33, "Vzz_1e21_V_per_m2": 3.93, "asymmetry": 0.0, "Vzz_axis": "at 60° to its shortest bond (to Cl)"}}}, "structure": {"cell": {"a": 7.134, "b": 12.357, "c": 11.571, "beta": 78.14}, "sites": [["Ca", "2a", 0, 0, 0], ["Ca", "4g", 0, 0.3333, 0], ["Ca", "4h", 0, 0.1667, 0.5], ["Sn", "2d", 0, 0.5, 0.5], ["Cl", "4i", 0.1133, 0, 0.6258], ["Cl", "4i", 0.2934, 0, 0.1215], ["Cl", "8j", 0.2074, 0.1664, 0.8786], ["Cl", "8j", 0.1304, 0.3276, 0.6258]], "relaxed_in": "r²SCAN+rVV10", "starting_structure": "a calculated one from the Alexandria database"}, "ground_state": {"method": "r²SCAN+rVV10", "program": "dft", "energy_above_hull_meV_per_atom": 39, "magnetic_order": "none"}, "notes_on_the_results": {"notes": ["By Löwdin's projections, Sn's valence shell holds 1.96 s and 1.29 p electrons, of which the p orbital along the axis of Vzz holds 0.39 electrons, and the two across it 0.45 each on average. These counts move charge from anions to cations, so they compare only between sites with like neighbours, and to about 0.03 electron. In our tests an imbalance of under 0.2 electron followed the gradient poorly. In a few test crystals an s electron was worth about +3.6 mm/s of shift, and a p electron −0.4."]}, "run_times": {"this_property": ["r²SCAN+rVV10 single point with electric field gradients (18 atoms, 81 k-points): 13 s on 16 vCPUs (Intel Xeon).", "r²SCAN+rVV10 single point (18 atoms, 81 k-points): 25 s on 16 vCPUs (Intel Xeon).", "Together these used 10 vCPU-minutes."]}}